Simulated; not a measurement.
{"formula": "HfZrGe", "space_group": "P-62m", "property": "orbital make-up of the electronic states", "method": {"name": "r²SCAN, with Löwdin's projections of the states", "program": "our DFT code", "known_error": "In our tests on 61 crystals, our DFT code and VASP agreed within 0.05 eV on a centre and 1 point on a share nine times in ten, but another choice of orbitals often changes a share by 10 to 60% of itself, and typically moves a centre by 0.1 eV, or by 0.3 for an early metal's d and 0.7 for a metal's p."}, "notes": ["Our DFT code projects the states on free atoms' orbitals, made orthogonal by Löwdin's method, and our own script averages over energy, so counts and shares are approximate.", "A shell's centre is the mean energy of the middle 80% of its filled states, over all its element's atoms, and its marks are the means around their 10% and 90% points. Its count includes its share of the bonds, so a formally empty shell has one too.", "Energies are from the Fermi level, and states are counted down to −17 eV. A shell may have gaps between its marks, so its centre is a mean and needn't be a level. Weight in a distant band can pull a mark far out, and the centre too.", "Densities of states are of both spins, and are converged to about 5%, except beside narrow peaks and in dips. Those at the Fermi level are averaged over about 0.1 eV, so beside a steep edge they take in its tail.", "The rest of the states lies in shells that aren't named, such as most elements' outer s, or in no orbital, as between the atoms. Most metals' empty p shells aren't projected on, so their neighbours' counts and shares take in part of that weight.", "These states are calculated without spin–orbit coupling, which would split Hf 5d."], "structure": {"cell": {"a": 7.373, "c": 3.792}, "sites": [["Hf", "3f", 0.2551, 0, 0], ["Zr", "3g", 0.5948, 0, 0.5], ["Ge", "1b", 0, 0, 0.5], ["Ge", "2c", "1/3", "2/3", 0]], "relaxed_in": "r²SCAN", "starting_structure": "a calculated one from the Alexandria database"}, "values": {"filled_shells": {"Hf 5d": {"electrons_per_atom": 3.1, "centre_eV": -1.8, "lower_mark_eV": -5.8, "upper_mark_eV": -0.3}, "Zr 4d": {"electrons_per_atom": 3.1, "centre_eV": -1.48, "lower_mark_eV": -4.9, "upper_mark_eV": -0.3}, "Ge 4s": {"electrons_per_atom": 1.3, "centre_eV": -8.96, "lower_mark_eV": -9.8, "upper_mark_eV": -6.7}, "Ge 4p": {"electrons_per_atom": 3.1, "centre_eV": -2.85, "lower_mark_eV": -4.6, "upper_mark_eV": -1.3}}, "states_at_the_fermi_level_per_eV_per_atom": 0.43, "mean_states_per_eV_per_atom_in_ranges_from_the_fermi_level": {"−1.5 to 0 eV": 0.93, "−0.3 to 0 eV": 0.67, "0 to 0.3 eV": 0.34, "0 to 1.5 eV": 0.58}, "shares_at_the_fermi_level_percent": {"Zr 4d": 46, "Hf 5d": 41, "Ge 4p": 7, "Ge 4s": 1, "the rest": 5}, "states_at_the_fermi_level_per_eV_per_atom_of_its_element": {"Hf 5d": 0.52, "Zr 4d": 0.59, "Ge 4s": 0.01, "Ge 4p": 0.091}}, "ground_state": {"method": "r²SCAN", "program": "our DFT code", "energy_above_hull_meV_per_atom": 0, "magnetic_order": "none"}, "notes_on_the_results": {"notes": ["Within 1.5 eV of the Fermi level the density of states, per eV and atom and averaged over about 0.1 eV, is highest (1.52) at −0.75 eV. It stays above half of that from −1.13 to −0.23 eV. Within 1.5 eV of the Fermi level it is lowest (0.23) at −1.45 eV."]}, "run_times": {"this_property": ["Our DFT code, r²SCAN single point with density of states (9 atoms, 324 k-points, 2,057-point k-mesh for the density of states): 28 s on 16 vCPUs (AMD EPYC)."]}}